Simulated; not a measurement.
{"formula": "Ce4CmO10", "space_group": "I4/mmm", "property": "band gap", "method": {"name": "HSE06, without phonons or spin–orbit coupling, but for the values that name the coupling", "program": "dft", "known_error": "We have no test on such magnets, and in our tests on four magnetic dioxides of actinides HSE06 missed the measured gap by 0.3 eV on average."}, "notes": ["Whether the gap is direct is judged in the zone of the magnetic cell, which is twice as large as the crystal's primitive cell and folds its bands.", "That is with the moments along c, and is only an estimate, since a magnet's band edges may be other states in the two methods.", "The remaining notes are on the crystal's structure and ground state.", "Nearly all the compounds of Cm from which the hull is built are copies of like elements' compounds, so a missing competing phase is likelier than usual.", "r²SCAN can choose the wrong magnetic order, or give one to a crystal that really has none."], "values": {"band_gap_eV": 1.37, "gap_type": "indirect", "least_direct_gap_eV": 1.47, "band_gap_with_spin_orbit_eV": 1.38}, "structure": {"cell": {"a": 3.839, "c": 27.132}, "sites": [["Ce", "4e", 0, 0, 0.1999], ["Ce", "4e", 0, 0, 0.4005], ["Cm", "2a", 0, 0, 0], ["O", "4d", 0, 0.5, 0.25], ["O", "8g", 0, 0.5, 0.0496], ["O", "8g", 0, 0.5, 0.1497]], "relaxed_in": "r²SCAN", "starting_structure": "a guess, made by putting other elements into another crystal's structure, with its cell estimated from like compounds, by learned potentials and a fit to DFT's volumes"}, "ground_state": {"method": "r²SCAN", "program": "dft", "energy_above_hull_meV_per_atom": 3, "band_gap_eV": 0.37, "band_gap_with_spin_orbit_eV": 0.38, "magnetic_order": "antiferromagnetic"}, "notes_on_the_results": {"notes": ["The gap with spin–orbit coupling is HSE06's, plus the 0.01 eV that the coupling adds to the gap in r²SCAN on this structure.", "The coupling changes the ground state's gap by at most a third, and on average narrows its direct gaps by under a third of the least one, so the bands are taken not to be inverted by it."]}, "run_times": {"this_property": ["HSE06 single point with band energies (30 atoms, 20 k-points, bands at 6 k-points, spin-polarised): 18 min on 16 vCPUs (Intel Xeon)."]}}